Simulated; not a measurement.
{"formula": "SrCrF6", "space_group": "R-3", "property": "refractive index and optical absorption", "method": {"name": "r²SCAN+U by independent particles, moved to HSE06's gap, without excitons, local fields, phonons or spin–orbit coupling", "program": "dft", "known_error": "We have no test on magnets, and in our tests on 54 other crystals with direct gaps over 1.2 eV, it missed the refractive index measured below the gap by 3% on average."}, "notes": ["The onsets share the error of HSE06's gap. In our tests on 44 magnetic insulators of 3d metals, HSE06 missed the measured gap, mostly an edge of absorption, by 0.7 eV on average, and was usually too wide.", "Coordinates of k are in the reciprocal axes of the conventional cell.", "The remaining notes are on the crystal's structure and ground state.", "In our tests on five chlorides and bromides, the gap in r²SCAN with a U was up to 1.5 eV too narrow. We have tested no fluoride, whose gap may be several eV too narrow.", "r²SCAN+U can choose the wrong magnetic order, or give one to a crystal that really has none."], "caution": "Some of these results are doubtful; see the notes after them.", "values": {"refractive_index_at_long_wavelengths": 1.54, "electronic_permittivity": 2.36, "refractive_index_at_589_nm": 1.56, "birefringence_at_long_wavelengths": 0.005, "birefringence_at_589_nm": 0.005, "abbe_number": 33, "onset_of_direct_absorption_at_1_per_μm_eV": 3.35, "onset_above_band_gap_eV": 0.13, "onset_of_direct_absorption_at_10_per_μm_eV": 5.29, "direct_absorption_at_589_nm_per_μm": 0, "efficiency_of_an_ideal_solar_cell_0.5_μm_thick_by_direct_absorption_percent": 0.9}, "structure": {"cell": {"a": 5.291, "c": 14.748}, "sites": [["Sr", "3a", 0, 0, 0], ["Cr", "3b", 0, 0, 0.5], ["F", "18f", -0.0228, 0.2683, 0.5722]], "relaxed_in": "r²SCAN+U (U = 1 eV on Cr)", "starting_structure": "a guess, made by putting other elements into another crystal's structure, and relaxing or resizing it with learned potentials"}, "ground_state": {"method": "r²SCAN+U", "program": "dft", "energy_above_hull_meV_per_atom": 31, "magnetic_order": "ferromagnetic", "kind_of_order_is_decided_in_this_method": false}, "notes_on_the_results": {"notes": ["Every transition is moved up by 2.09 eV, which makes the least direct gap 3.35 eV, as in HSE06. The band gap in HSE06 is 3.22 eV, and without phonons nothing is absorbed between the two.", "The transition across r²SCAN+U's least direct gap, at the zone-boundary point k = (0.5, 0, 0.5), is forbidden or nearly so: its Kane energy 2|p|²/m is under 0.01 eV. No transition at that point up to 3.0 eV higher has a mean Kane energy of 1 eV.", "Up to 10 eV, the mean ε₂, smoothed by 0.1 eV, has peaks of 1.5 at 5.5 eV, 1.3 at 6.9 eV, 3.6 at 8.5 eV and 5.1 at 9.8 eV.", "The shift exceeds the gap that it corrects, so the strength of the absorption near the edge is uncertain. Where that absorption is strong, the index is uncertain too, even at long wavelengths. In a magnet one shift for all transitions is crude, and those within an ion's own shell, which colour many such crystals, are missing.", "The remaining notes are on the crystal's structure and ground state.", "The crystal lies 31 meV per atom above another structure of this formula, one from the Materials Project in space group C2/m.", "The magnetic order is undecided, since the lowest states are too close to rank with confidence.", "The gap depends on the order: in r²SCAN+U and on the same k-points, another state, with opposed spins and no net moment, has a gap that is 0.09 eV wider."]}, "run_times": {"this_property": ["HSE06 single point (8 atoms, 4×4×4 k-mesh, spin-polarised): 7 s on 16 vCPUs (AMD EPYC).", "r²SCAN+U single point with independent-particle optics (8 atoms, 392 k-points, 70 bands, k·p interpolation between the k-points, spin-polarised): 1.9 min on 4 vCPUs (Intel Xeon).", "r²SCAN+U single point with independent-particle optics (8 atoms, 392 k-points, 1 k-point for the optics, 22 empty bands, spin-polarised): 71 s on 4 vCPUs (Intel Xeon).", "Together these used 14 vCPU-minutes."]}}